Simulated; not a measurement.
{"formula": "La5Ir2Au", "space_group": "I4/mcm", "property": "a calculation that gave no result", "of": {"calculation": "a search for hops corrected by DFT", "settings": {"ion": "La", "by": "vacancy", "directions": 1}}, "method": {"name": "a search for hops corrected by DFT, for the crystal as relaxed in r²SCAN", "program": "UPET 0.3.1, and the DFT code"}, "caution": "The crystal's structure or ground state is in some doubt; see the notes after the results.", "structure": {"cell": {"a": 8.005, "c": 14.042}, "sites": [["La", "4c", 0, 0, 0], ["La", "16l", 0.1643, 0.6643, 0.1342], ["Ir", "8h", 0.3637, 0.8637, 0], ["Au", "4a", 0, 0, 0.25]], "relaxed_in": "r²SCAN", "starting_structure": "a calculated one from the Alexandria database"}, "ground_state": {"method": "r²SCAN", "program": "dft", "energy_above_hull_meV_per_atom": 19, "magnetic_order": "ferromagnetic", "kind_of_order_is_decided_in_this_method": false}, "notes_on_the_results": {"notes": ["No barrier is given for La by vacancies, since one candidate hop's saddle wasn't reached or wasn't sought, and the learned potential's rough energy halfway along it, 0.16 eV in this supercell, leaves open that this hop gives a lower path, once 0.05 eV is allowed for that energy's error. The search ran in the learned potential PET-OMat, in a supercell of 64 atoms that repeats every 11.3 Å, with the crystal's lattice held. The vacancy is neutral, since the crystal is a metal. In PET-OMat the perfect supercell is slightly unstable: relaxed from small random shifts, its atoms end up to 0.28 Å from their sites, and its energy falls by 0.8 meV per atom, or 0.05 eV in all. The hops are those of the distorted supercell, with one of each kind standing for the rest. As the potential relaxes it, without DFT, the vacancy is lowest at La1. It is 0.26 eV higher when split, with one La between two empty sites, La1 and La2, that lie 3.54 Å apart (that La has 2 Ir at 2.86 to 2.91 Å and 1 Au at 3.13 Å); and 0.26 eV higher at La2. In r²SCAN, with the potential's correction for the cell's size, La1 is the lowest, and the split form on La1/La2 is 0.26 eV higher. Energies are counted from the vacancy's lowest form, and the potential's values, with the same correction for the cell's size, are in brackets. Those values, all of the potential's other figures below and the lengths of the hops come from structures that the potential relaxed and DFT didn't. The vacancy's hop calculated in r²SCAN is one from the split form on La1/La2 to the split form on La1/La2, in which 3 atoms move, but not in step, by 3.54, 2.53 and 1.16 Å, with its saddle at 0.30 eV (0.32). The potential's own energies, on structures that it relaxed and DFT didn't, give 0.32 eV. Taken as they stand, DFT's give a path along ⟨110⟩ at 0.30 eV, which includes +0.02 eV for the cell's size, from structures that the potential relaxed and DFT didn't. That figure is at best an upper limit, and doesn't count as a value. In the supercell the potential has 0.30 eV for the saddle that limits its own easiest path, and on the same structures, with no atom moved, a second potential, MACE-MPA-0, has 0.27 eV.", "The remaining notes are on the crystal's structure and ground state.", "The magnetic order is undecided, since a rougher run with opposed spins, which are slight within the atomic spheres, ended near or below parallel spins and wasn't followed up. DFT often gives a metal weak moments that the real one lacks, so this one's may not be real."]}, "run_times": {"this_calculation": ["The learned potential PET-OMat, relaxations and nudged elastic bands for a vacancy's hops, then single points of the smaller cell in MACE-MPA-0 (63 atoms, at least 12 paths, minima and saddles relaxed again with 255 atoms): 6.9 min on 16 vCPUs (AMD EPYC).", "The learned potential PET-OMat, finite-difference Hessian to precondition DFT's steps, 3 runs (63 atoms): 36 to 41 s each on 4 vCPUs (AMD EPYC), summing to 2.0 min.", "r²SCAN single point, 7 runs (63 atoms, 36 k-points, spin-polarised): 7.1 to 36 min each on 16 vCPUs, summing to 2.7 h.", "Together these used 45 vCPU-hours."]}}